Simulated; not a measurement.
{"formula": "VMoRh2", "space_group": "Cmmm", "property": "orbital make-up of the electronic states", "method": {"name": "r²SCAN, with Löwdin's projections of the states", "program": "our DFT code", "known_error": "In our tests on 61 crystals, our DFT code and VASP agreed within 0.05 eV on a centre and 1 point on a share nine times in ten, but another choice of orbitals often changes a share by 10 to 60% of itself, and typically moves a centre by 0.1 eV, or by 0.3 for an early metal's d and 0.7 for a metal's p."}, "notes": ["Our DFT code projects the states on free atoms' orbitals, made orthogonal by Löwdin's method, and our own script averages over energy, so counts and shares are approximate.", "A shell's centre is the mean energy of the middle 80% of its filled states, over all its element's atoms, and its marks are the means around their 10% and 90% points. Its count includes its share of the bonds, so a formally empty shell has one too.", "Energies are from the Fermi level, and states are counted down to −12 eV, or −17 for V 3d and Mo 4d. A shell may have gaps between its marks, so its centre is a mean and needn't be a level. Weight in a distant band can pull a mark far out, and the centre too.", "Densities of states are of both spins, and are converged to about 5%, except beside narrow peaks and in dips. Those at the Fermi level are averaged over about 0.1 eV, so beside a steep edge they take in its tail.", "The rest of the states lies in shells that aren't named, such as most elements' outer s, or in no orbital, as between the atoms. Most metals' empty p shells aren't projected on, so their neighbours' counts and shares take in part of that weight."], "structure": {"cell": {"a": 5.421, "b": 7.586, "c": 2.72}, "sites": [["V", "2a", 0, 0, 0], ["Mo", "2b", 0.5, 0, 0], ["Rh", "4f", 0.25, 0.25, 0.5]], "relaxed_in": "r²SCAN", "starting_structure": "a calculated one from the Alexandria database"}, "values": {"filled_shells": {"V 3d": {"electrons_per_atom": 3.8, "centre_eV": -1.79, "lower_mark_eV": -4.5, "upper_mark_eV": -0.3}, "Mo 4d": {"electrons_per_atom": 5.2, "centre_eV": -2.76, "lower_mark_eV": -5.2, "upper_mark_eV": -0.5}, "Rh 4d": {"electrons_per_atom": 8.2, "centre_eV": -3.16, "lower_mark_eV": -5.0, "upper_mark_eV": -1.1}}, "states_at_the_fermi_level_per_eV_per_atom": 0.8, "mean_states_per_eV_per_atom_in_ranges_from_the_fermi_level": {"−1.5 to 0 eV": 1.16, "−0.3 to 0 eV": 0.98, "0 to 0.3 eV": 0.69, "0 to 1.5 eV": 0.96}, "shares_at_the_fermi_level_percent": {"V 3d": 37, "Mo 4d": 27, "Rh 4d": 25, "the rest": 11}, "states_at_the_fermi_level_per_eV_per_atom_of_its_element": {"V 3d": 1.2, "Mo 4d": 0.85, "Rh 4d": 0.4}}, "ground_state": {"method": "r²SCAN", "program": "our DFT code", "energy_above_hull_meV_per_atom": 43, "magnetic_order": "none"}, "notes_on_the_results": {"notes": ["Within 1.5 eV of the Fermi level the density of states, per eV and atom and averaged over about 0.1 eV, is highest (1.59) at +1.00 eV. Within 1.5 eV of the Fermi level it is lowest (0.48) at +0.60 eV."]}, "run_times": {"this_property": ["Our DFT code, r²SCAN single point with density of states (4 atoms, 832 k-points, 5,400-point k-mesh for the density of states): 34 s on 4 vCPUs (AMD EPYC)."]}}